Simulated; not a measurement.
{"formula": "Hf3TiO8", "space_group": "I-42m", "property": "point defect", "of": {"defect": "Al on Ti's site"}, "method": {"name": "HSE06 supercell at one k-point, with the atoms held where r²SCAN left them after a search in PBEsol, and corrected for its size", "program": "VASP 6.6.1, with our DFT code for the band gap and the permittivities, and pydefect 0.10.1 for the correction", "known_error": "Only two deep acceptors' levels were checked, which were 0.06 and 0.13 eV deeper than measured."}, "notes": ["Charges from +3 to −1 were calculated, in a supercell of 60 atoms whose images lie 9.5 Å apart. There, at one mean-value k-point, away from Γ, VASP relaxed 14 defect structures with PBEsol, and then, with r²SCAN, the best at each charge that the defect held. A relaxation stops, often at its first step in the second functional, once it is predicted to gain under 4 meV more in the first or 8 meV in the second, and that gain is counted. One that runs out of steps may have up to 50 meV left. The size correction (after Kumagai and Oba) uses a static permittivity of 17 to 56 by axis.", "In such a compound of Ti, HSE06's gap may be too wide as well as too narrow, and the levels' depths err with it.", "The remaining notes are on the crystal's structure and ground state.", "In a wide-gap oxide of Ti, V, Nb, Ta, Mo or W, the gap in r²SCAN is typically 0 to 15% below the measured edge of absorption, by our tests."], "caution": "Some of these results are doubtful; see the notes after them.", "values": {"host_band_gap_eV": 5.16, "stable_charges": [3, 1, -1], "transition_levels": [{"charges": "+3/+1", "above_valence_band_eV": 0.99, "below_conduction_band_eV": 4.17}, {"charges": "+1/-1", "above_valence_band_eV": 1.09, "below_conduction_band_eV": 4.07}]}, "structure": {"cell": {"a": 5.012, "c": 10.408}, "sites": [["Hf", "2a", 0, 0, 0], ["Hf", "4d", 0, 0.5, 0.25], ["Ti", "2b", 0, 0, 0.5], ["O", "8i", 0.208, 0.208, 0.1572], ["O", "8i", 0.2238, 0.2238, 0.4084]], "relaxed_in": "r²SCAN", "starting_structure": "an ordered model of a disordered alloy, made by putting other elements into a structure from the Materials Project or the Crystallography Open Database and relaxing it with the learned potential PET-OMat"}, "ground_state": {"method": "r²SCAN", "program": "our DFT code", "energy_above_hull_meV_per_atom": 35, "magnetic_order": "none"}, "repeats": [{"of": "the study of a defect in HSE06", "report": ["Our DFT code repeated one HSE06 run for each charge that counts, on the structure that was picked from VASP's runs, with its own PAW files. Counting from the valence-band top, it has (+3/+1) at 1.03 eV (0.99 eV); (+1/−1) at 1.08 eV (1.09 eV). VASP's values are in brackets. The gap, the step from the supercell's k-point to the true valence-band top and the permittivity weren't repeated. Our DFT code's orbitals weren't examined, so VASP's runs decide which states count."], "run_times": {"this_calculation": ["Our DFT code, HSE06 single point, 6 runs (60 atoms, 1 k-point): from 27 s (charged cell) to 86 s (spin-polarised) on 16 vCPUs (AMD EPYC), summing to 5.0 min.", "pydefect, finite-size charge corrections, 4 runs: 2 s each on 4 vCPUs (AMD EPYC), summing to 8 s.", "Our DFT code, r²SCAN single point with band energies (12 atoms, 147 k-points, bands at 26 k-points): 18 s on 4 vCPUs (AMD EPYC).", "Together these used 81 vCPU-minutes."]}}], "notes_on_the_results": {"notes": ["VASP then ran HSE06 on five of the defect's structures and on the perfect cell, with the atoms held. Those are the states that were stable in r²SCAN or might become so, and the hybrid hasn't tested any other charge. The valence-band top is the perfect cell's highest level, moved by r²SCAN's step from its k-point to the true top, and the gap of 5.2 eV is HSE06's by our DFT code. These values leave out spin–orbit coupling, which hardly changes the ground state's gap.", "As the Fermi level rises through the gap, the defect's charge goes from +3 to +1, then −1. (+3/+1) lies 0.99 eV above the valence-band top and 4.17 eV below the conduction-band bottom. It takes more than one electron at once (negative U), and there the charge +2 lies 0.28 eV higher. (+1/−1) lies 1.09 eV above the valence-band top and 4.07 eV below the conduction-band bottom. It takes more than one electron at once (negative U), and there the charge 0 lies 0.44 eV higher.", "Counting from the valence-band top, the study from r²SCAN's energies, in the same gap, has (+3/+1) at 0.89 eV; (+1/−1) at 0.92 eV.", "At a charge of −1, it has 4 O at 1.82 Å, where Ti had 4 O at 1.85 Å. At a charge of +1, it has 5 O at 1.78 to 2.01 Å, where Ti had 4 O at 1.85 Å, and lies 0.5 Å off the site, and one O atom has moved 1.1 Å off its site. At a charge of +3, it has 5 O at 1.73 to 2.06 Å, where Ti had 4 O at 1.85 Å, and lies 0.8 Å off the site, and one O atom has moved 1.3 Å off its site.", "At a charge of +3, HSE06 leaves a force of 1.2 eV/Å, net of any in the perfect cell, on an atom, so that state might gain up to some tenths of an eV by relaxing.", "This Al has no valence electron left to give once the defect's charge is −1, so at +1 and +3 the further holes are on the host's atoms, some of which may have formed a new bond. Only the nearest neighbours are listed, so longer bonds may be left out."]}, "run_times": {"this_property": ["Our DFT code, HSE06 single point with band energies (12 atoms, 75 k-points, bands at 5 k-points): 58 s on 16 vCPUs (AMD EPYC).", "Our DFT code, r²SCAN single point with band energies (12 atoms, 147 k-points, bands at 4 k-points): 11 s on 4 vCPUs (AMD EPYC).", "Our DFT code, r²SCAN DFPT Γ-point phonons, permittivity and Born charges with their ground state (12 atoms, 75 k-points, 75-point k-mesh for the density and further k-points of its own for the field's response): 20 s on 16 vCPUs (AMD EPYC).", "Our DFT code, r²SCAN DFPT Γ-point phonons with their ground state (12 atoms, 288 k-points): 49 s on 16 vCPUs (AMD EPYC).", "pydefect, finite-size charge corrections, 26 runs: 2 to 3 s each on 4 vCPUs, summing to 54 s.", "Its runs, timed or not, include those on the perfect crystal, and the semilocal search for the defect's structures."]}}